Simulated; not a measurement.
{"material": "amorphous In₁₀S₇₁Se₁₉", "nominal_atomic_percent": {"In": 10.0, "S": 71.0, "Se": 19.0}, "how_its_cells_were_made": "A learned potential (a NEP) cooled 6 melts of about 100 atoms (starting temperature 1200 K) at 0.7 K/ps, under 0.3 GPa, and another, PET-MAD, annealed them. VASP, in r²SCAN+rVV10 without spin, then relaxed each glass's atoms and volume at 0 K. The melts were cooled under a load, which was chosen to bring six trial glasses near their measured densities. So fast a quench leaves more disorder than a real glass has, and the composition may really crystallise or unmix.", "cell": "Number 4 of 6. One cell's values scatter about the glass's.", "atoms_in_the_cell": {"In": 10, "S": 71, "Se": 19}, "structure": {"method": "A learned potential's quench, last relaxed in r²SCAN+rVV10 by our DFT code.", "cubic_cell_side_angstrom": 14.026, "positions_angstrom": {"In": [[11.82, 13.55, 0.9], [10.19, 4.38, 12.06], [13.63, 4.57, 10.15], [7.21, 4.62, 13.89], [8.62, 7.62, 12.36], [9.83, 11.34, 11.71], [11.76, 1.16, 11.64], [11.75, 8.35, 11.05], [13.54, 12.02, 11.76], [8.14, 1.4, 12.52]], "S": [[11.94, 7.87, 2.19], [11.51, 5.99, 9.74], [12.99, 11.8, 5.82], [6.9, 5.74, 2.01], [8.46, 0.54, 3.25], [3.64, 9.67, 12.68], [11.18, 12.62, 5.16], [2.68, 2.3, 12.53], [4.85, 4.73, 4.88], [2.56, 9.57, 2.35], [0.41, 7.68, 11.97], [0.21, 3.37, 1.72], [3.34, 6.19, 4.91], [9.23, 3.14, 0.09], [7.7, 5.46, 11.61], [13.89, 1.54, 2.64], [6.4, 8.16, 8.58], [2.44, 2.78, 9.01], [4.35, 7.81, 11.84], [9.18, 9.16, 10.57], [1.12, 10.7, 10.44], [9.71, 4.42, 3.24], [4.32, 8.66, 2.77], [1.8, 6.67, 1.04], [2.81, 13.14, 13.82], [6.63, 13.35, 9.74], [0.52, 3.14, 8.35], [13.67, 13.94, 13.31], [4.08, 3.28, 3.7], [10.12, 4.34, 7.41], [9.73, 10.61, 1.83], [4.1, 13.52, 6.98], [11.56, 11.37, 2.15], [7.72, 2.05, 7.75], [0.72, 7.81, 4.35], [11.86, 1.27, 2.61], [4.68, 6.76, 13.55], [6.71, 13.31, 11.78], [7.67, 4.28, 3.25], [7.33, 0.04, 4.84], [10.15, 13.82, 13.11], [13.14, 4.62, 2.87], [3.15, 5.47, 0.07], [12.3, 13.43, 9.91], [10.67, 0.11, 6.36], [8.75, 9.29, 6.18], [0.12, 4.42, 4.72], [10.16, 6.08, 4.39], [11.27, 6.0, 7.66], [11.49, 2.81, 7.7], [7.62, 8.44, 0.44], [1.04, 12.42, 3.08], [8.15, 11.66, 13.68], [2.85, 11.49, 3.25], [0.39, 13.0, 4.96], [4.29, 7.98, 4.76], [12.49, 9.75, 9.08], [3.86, 3.75, 7.89], [4.65, 7.32, 8.09], [5.81, 2.59, 13.29], [10.11, 7.66, 3.06], [10.91, 6.71, 12.93], [12.67, 3.43, 12.19], [11.93, 10.38, 12.71], [4.39, 3.16, 11.86], [3.62, 0.04, 5.06], [4.67, 12.48, 0.32], [8.3, 11.25, 3.3], [13.57, 8.68, 7.73], [2.29, 10.58, 6.73], [6.76, 10.22, 13.96]], "Se": [[3.28, 10.92, 10.93], [6.67, 1.94, 5.82], [2.61, 2.02, 4.84], [1.78, 8.87, 7.98], [13.97, 6.57, 13.86], [13.09, 9.09, 3.66], [7.46, 9.52, 4.29], [2.39, 12.54, 7.95], [9.55, 2.29, 10.49], [10.27, 12.65, 9.5], [5.16, 13.63, 2.15], [13.77, 6.34, 5.71], [6.91, 1.13, 1.7], [7.99, 7.49, 7.07], [6.18, 1.44, 9.22], [4.83, 5.3, 9.15], [11.95, 1.93, 5.75], [2.89, 0.17, 11.87], [1.49, 6.26, 10.63]]}}, "density": {"method": "The volume that VASP's r²SCAN+rVV10 gave after the learned potential's quench.", "known_error": "It was about 4% under the measured density in 32 chalcogenide glasses and films.", "g_per_cm3": 2.96}, "thermal_conductivity": {"method": "Calculated by the harmonic theory of Allen and Feldman, in r²SCAN+rVV10 without spin, by our plane-wave PAW DFT code. That relaxed the cell's atoms again at its volume, to 0.003 eV/Å, and found its force constants by perturbation theory, at 300 eV and Γ. They were interpolated to 4×4×4 wavevectors. The long-ranged forces of the Born charges are left out in this cell, where the filled and empty levels at that k-point, which may be a defect's, lie within 0.5 eV, and the levels there are smeared by 0.05 eV. A mode's diffusivity sums its couplings to the others by the heat flux, and we gave that sum's delta function a Gaussian's standard deviation of 0.53 meV, which is four spacings of the lower half of the modes. The modes have Bose–Einstein statistics, and the structure is frozen at every temperature. Anharmonicity, the long free paths of sound waves, any electrons' heat and a film's interfaces are left out.", "known_error": "It usually reads low, and it failed its check on changes. For about 35 chalcogenide glasses and films at room temperature, it gave a median of about 0.75 of the measured value, and 0.6 to 1.15 for eight in ten. Most bulk selenides read about 0.7, as did Ge₂Sb₂Te₅, the best-measured film, while one laboratory's films and two Te-rich glasses mostly read high. It followed the changes among bulk Ge–Ga–Se glasses, but among like tellurides it did worse than assuming none. Other temperatures are unchecked, and many such glasses soften or crystallise below 600 K.", "at_300_k_w_per_m_k": 0.16, "along_x_y_and_z_at_300_k_w_per_m_k": [0.148, 0.201, 0.132], "by_temperature_w_per_m_k": {"100 K": 0.143, "150 K": 0.153, "200 K": 0.157, "250 K": 0.159, "300 K": 0.16, "400 K": 0.162, "500 K": 0.162, "600 K": 0.162}}, "run_times": ["r²SCAN+rVV10 relaxation, perturbation theory and Allen–Feldman sums in our DFT code (100 atoms): 519 s on 16 vCPUs (AMD EPYC)."]}